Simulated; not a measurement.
{"formula": "TbSF", "space_group": "P4/nmm", "property": "point defect", "of": {"defect": "N on S's site"}, "method": {"name": "HSE06 supercell at one k-point, with the atoms held where r²SCAN left them after a search in PBEsol, and corrected for its size", "program": "VASP 6.6.1, with our DFT code for the band gap and the permittivities, our DFT code for the step to the valence-band top, and pydefect 0.10.1 for the correction", "known_error": "Only two deep acceptors' levels were checked, which were 0.06 and 0.13 eV deeper than measured. Any check of this hybrid's levels against measurement, here or in the notes, used r²SCAN's step from the supercell's highest filled level to the valence-band top. None was repeated with the hybrid's own step, which is used here. That step is calculated in our DFT code, and is taken to be the same in VASP."}, "notes": ["Charges from +3 to −1 were calculated, in a supercell of 48 atoms whose images lie 10.2 Å apart. There, at one mean-value k-point, away from Γ, VASP relaxed 15 defect structures with PBEsol, and then, with r²SCAN, the best at each charge that the defect held. A relaxation stops, often at its first step in the second functional, once it is predicted to gain under 4 meV more in the first or 8 meV in the second, and that gain is counted. One that runs out of steps may have up to 50 meV left. The size correction (after Kumagai and Oba) uses a static permittivity of 13.9 to 15.7 by axis.", "A real Tb ion may take a hole itself, and turn tetravalent, so a state or level that has holes on other atoms may not be real.", "Only the nearest neighbours are listed, so longer bonds may be left out.", "The remaining notes are on the crystal's structure and ground state.", "Tb is calculated as trivalent, with its 4f electrons held in the core, so their moment and levels are left out. Its PAW file is pslibrary's, regenerated with an added f projector that was set by agreement with VASP.", "Tb's filled 4f level can really lie above the anions' bands, and narrow the gap greatly.", "The gap in r²SCAN is typically 20 to 30% too narrow, by our tests."], "values": {"host_band_gap_eV": 2.17, "stable_charges": [2, 1, -1], "transition_levels": [{"charges": "+2/+1", "above_valence_band_eV": 0.59, "below_conduction_band_eV": 1.59}, {"charges": "+1/-1", "above_valence_band_eV": 0.89, "below_conduction_band_eV": 1.29}]}, "structure": {"origin_choice": 2, "cell": {"a": 3.791, "c": 6.813}, "sites": [["Tb", "2c", 0.25, 0.25, 0.2265], ["S", "2c", 0.25, 0.25, 0.6459], ["F", "2a", 0.75, 0.25, 0]], "relaxed_in": "r²SCAN", "starting_structure": "a measured one from the Crystallography Open Database"}, "ground_state": {"method": "r²SCAN", "program": "our DFT code", "energy_above_hull_meV_per_atom": 0, "magnetic_order_without_4f_moments": "none"}, "notes_on_the_results": {"notes": ["VASP then ran HSE06 on four of the defect's structures and on the perfect cell, with the atoms held. Those are the states that were stable in r²SCAN or might become so, and the hybrid hasn't tested any other charge. The valence-band top is the perfect cell's highest level, moved by HSE06's own step from its k-point to the true top, and the gap of 2.2 eV is HSE06's by our DFT code. The 4f electrons of Tb are held in the core, so any band edge, level or trapping that they would bring is left out. The step from the perfect cell's highest filled level to the valence-band top is 0.28 eV, by two HSE06 runs in our DFT code on r²SCAN's structures: the perfect supercell at its one k-point, and the crystal's own cell on a k-mesh. Having only one k-point shifts that level, usually downwards through the exact exchange, and counting the step from it cancels that error.", "As the Fermi level rises through the gap, the defect's charge goes from +2 to +1, then −1. (+2/+1) lies 0.59 eV above the valence-band top and 1.59 eV below the conduction-band bottom. (+1/−1) lies 0.89 eV above the valence-band top and 1.29 eV below the conduction-band bottom. It takes more than one electron at once (negative U), and there the charge 0 lies 0.55 eV higher.", "Counting from the valence-band top, the study from r²SCAN's energies, in the same gap, has (+2/+1) at 0.68 eV; (+1/−1) at 0.82 eV. That study's figures are by VASP.", "At a charge of −1, it has 5 Tb at 2.17 to 2.78 Å, 4 F at 2.88 to 2.97 Å and 4 S at 3.43 to 3.54 Å, where S had 5 Tb at 2.82 to 2.86 Å, 4 F at 3.07 Å and 4 S at 3.34 Å, and one Tb atom has moved 0.9 Å towards the defect's site. At a charge of +1, it has 3 S at 1.77 to 3.37 Å, 3 Tb at 2.33 to 2.66 Å and 2 F at 3.04 to 3.21 Å, where S had 5 Tb at 2.82 to 2.86 Å, 4 F at 3.07 Å and 4 S at 3.34 Å (of which 2 Tb are now 3.34 to 3.93 Å away, 1 S is now 3.81 Å away and 2 F are now 3.37 to 3.81 Å away), and lies 1.0 Å off the site. At a charge of +2, with one unpaired electron and 71% of the atoms' spin on one N, it has 3 S at 1.70 to 3.11 Å and 2 Tb at 2.41 to 2.48 Å, where S had 5 Tb at 2.82 to 2.86 Å, 4 F at 3.07 Å and 4 S at 3.34 Å (of which 3 Tb are now 3.36 to 4.22 Å away, 1 S is now 3.86 Å away and 4 F are now 3.31 to 4.01 Å away), and lies 1.3 Å off the site."]}, "run_times": {"this_property": ["Our DFT code, r²SCAN single point (6 atoms, 100 k-points): 4 s on 4 vCPUs (AMD EPYC).", "Our DFT code, HSE06 single point (6 atoms, 108 k-points): 9 s on 16 vCPUs (AMD EPYC).", "Our DFT code, r²SCAN single point with band energies (6 atoms, 216 k-points, bands at 4 k-points): 4 s on 4 vCPUs (AMD EPYC).", "Our DFT code, r²SCAN DFPT Γ-point phonons, permittivity and Born charges with their ground state (6 atoms, 150 k-points, 600-point k-mesh for the field's response in a reduced basis, 1,568-point k-mesh for the sum of the electric susceptibility): 98 s on 4 vCPUs (AMD EPYC).", "pydefect, finite-size charge corrections, 28 runs: 2 to 3 s each on 4 vCPUs, summing to 75 s.", "Our DFT code, HSE06 single point of the perfect supercell for the step to the valence-band top (48 atoms, 1 k-point): 42 s on 16 vCPUs (Intel Xeon).", "Our DFT code, HSE06 single point with band edges for the step to the valence-band top (6 atoms, 196 k-points): 19 s on 16 vCPUs (Intel Xeon).", "Its runs, timed or not, include those on the perfect crystal, and the semilocal search for the defect's structures."]}}